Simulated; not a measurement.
{"formula": "BaMgSi", "space_group": "Pnma", "property": "Seebeck coefficient against doping and temperature", "of": {"carriers": "electrons"}, "method": {"name": "Boltzmann equation at a constant relaxation time, on r²SCAN's bands with spin–orbit coupling", "program": "The DFT code and BoltzTraP2 26.3.1", "known_error": "In our tests on 18 doped crystals with gaps under 1 eV in r²SCAN, it missed 76 measured coefficients by 24 μV/K in the median, and nine in ten by under 100. Our checks add no k-points between the lines that a note describes, so a value can occasionally be off by several times what they show, above all where many bands cross near an edge, as in a supercell."}, "notes": ["Each mass is that of one parabolic band with as many electrons and the same conductivity or Seebeck coefficient. Those are of the electrons alone, and count the undoped crystal's own among them.", "The values without an axis are for grains of all orientations side by side.", "While one sign of carrier conducts, the coefficient depends on how the relaxation time changes with energy, and not on its length. The second set of values has scattering in proportion to the density of states, which in doped crystals missed measurements by more, nearly always falling short, and sometimes had the wrong sign.", "Doping only moves the Fermi level in the static crystal's bands, which is crude at 10²¹ per cm³. Phonon drag and polarons are left out, and whether the crystal can be so doped or so heated isn't calculated."], "caution": "Some of these results are doubtful; see the notes after them.", "values": {"net_doping_per_cm3": [1e+18, 1e+19, 1e+20, 1e+21], "seebeck_coefficient_microvolt_per_K": {"300 K": [-422, -279, -107, -37], "600 K": [30, -167, -190, -76], "900 K": [19, -24, -201, -107]}, "seebeck_coefficient_with_scattering_by_density_of_states_microvolt_per_K": {"300 K": [-435, -255, -60, 15], "600 K": [-142, -219, -114, 5], "900 K": [-77, -100, -135, -14]}, "seebeck_coefficient_by_axis_microvolt_per_K": {"a": {"300 K": [-404, -260, -91, -44], "600 K": [83, -124, -185, -85], "900 K": [67, 23, -191, -116]}, "b": {"300 K": [-457, -296, -113, -27], "600 K": [-87, -237, -187, -60], "900 K": [-60, -98, -207, -90]}, "c": {"300 K": [-379, -268, -108, -49], "600 K": [133, -88, -202, -93], "900 K": [78, 35, -200, -125]}}, "conductivity_over_relaxation_time_1e18_per_ohm_m_s": {"300 K": [0.05, 0.48, 5.6, 49], "600 K": [0.73, 0.89, 5.6, 45], "900 K": [3.1, 3.1, 5.8, 40]}, "conductivity_over_relaxation_time_by_axis_1e18_per_ohm_m_s": {"a": {"300 K": [0.042, 0.4, 3.9, 35], "600 K": [0.59, 0.67, 3.8, 33], "900 K": [2.5, 2.4, 4.1, 29]}, "b": {"300 K": [0.068, 0.68, 9.2, 67], "600 K": [0.89, 1.2, 9.0, 61], "900 K": [3.8, 3.9, 8.6, 54]}, "c": {"300 K": [0.039, 0.36, 3.9, 43], "600 K": [0.71, 0.74, 4.2, 41], "900 K": [3.0, 2.9, 4.8, 37]}}, "undoped_seebeck_coefficient_microvolt_per_K": {"300 K": 171, "600 K": 58, "900 K": 24}, "undoped_seebeck_coefficient_with_scattering_by_density_of_states_microvolt_per_K": {"300 K": -180, "600 K": -125, "900 K": -74}, "undoped_seebeck_coefficient_by_axis_microvolt_per_K": {"a": {"300 K": 184, "600 K": 110, "900 K": 71}, "b": {"300 K": 14, "600 K": -61, "900 K": -55}, "c": {"300 K": 322, "600 K": 158, "900 K": 83}}, "undoped_conductivity_over_relaxation_time_1e18_per_ohm_m_s": {"300 K": 0.02, "600 K": 0.73, "900 K": 3.1}, "undoped_conductivity_over_relaxation_time_by_axis_1e18_per_ohm_m_s": {"a": {"300 K": 0.017, "600 K": 0.6, "900 K": 2.5}, "b": {"300 K": 0.022, "600 K": 0.88, "900 K": 3.8}, "c": {"300 K": 0.021, "600 K": 0.73, "900 K": 3.0}}, "undoped_carriers_of_each_sign_per_cm3": {"300 K": 1.7e+17, "600 K": 6.4e+18, "900 K": 2.9e+19}, "fermi_level_above_the_conduction_band_bottom_eV": {"300 K": [-0.08, -0.02, 0.09, 0.33], "600 K": [-0.11, -0.07, 0.06, 0.31], "900 K": [-0.1, -0.09, 0.02, 0.28]}, "conductivity_mass_in_electron_masses": {"300 K": [0.6, 0.59, 0.5, 0.58], "600 K": [0.53, 0.52, 0.5, 0.63], "900 K": [0.55, 0.55, 0.55, 0.7]}, "seebeck_mass_in_electron_masses": {"300 K": [0.88, 0.86, 0.84, 1.2], "600 K": [0.92, 0.93, 0.97, 1.3], "900 K": [1.1, 1.1, 1.1, 1.3]}, "highest_power_factor_over_relaxation_time_1e10_W_per_m_K2_s": {"300 K": 9.0, "600 K": 28, "900 K": 48}, "doping_at_that_power_factor_per_cm3": {"300 K": 3e+20, "600 K": 4e+20, "900 K": 6e+20}, "seebeck_coefficient_at_that_power_factor_microvolt_per_K": {"300 K": -67, "600 K": -108, "900 K": -131}, "with_a_coefficient_of_at_least_100_microvolt_per_K": {"highest_power_factor_over_relaxation_time_1e10_W_per_m_K2_s": {"300 K": 6.7}, "doping_at_that_power_factor_per_cm3": {"300 K": 1e+20}, "seebeck_coefficient_at_that_power_factor_microvolt_per_K": {"300 K": -100}}, "gap_of_these_bands_eV": 0.27}, "structure": {"cell": {"a": 8.227, "b": 4.787, "c": 8.505}, "sites": [["Ba", "4c", 0.0125, 0.25, 0.18], ["Mg", "4c", 0.1411, 0.25, 0.5672], ["Si", "4c", 0.2989, 0.25, 0.8928]], "relaxed_in": "r²SCAN", "starting_structure": "a calculated one from the Open Quantum Materials Database"}, "ground_state": {"method": "r²SCAN", "program": "dft", "energy_above_hull_meV_per_atom": 53, "magnetic_order": "none"}, "notes_on_the_results": {"notes": ["The undoped crystal's own electrons and holes change the coefficient by 10 μV/K or more up to 10¹⁸ per cm³ at 300 K, up to 10¹⁹ at 600 K and up to 10²⁰ at 900 K, and the second set's often at heavier doping and lower temperature too. Those values, of which some even have their sign reversed, hang on the gap, and on giving electrons and holes the same relaxation time. r²SCAN usually makes a gap too narrow. HSE06 gives these bands a gap of 0.37 eV.", "The bands have a gap of 0.27 eV, against a gap of 0.28 eV without spin–orbit coupling.", "Within 0.3 eV of their bottom, the conduction bands have minima at Γ (one valley), at a point near k = (0, 0.45, 0) (2 valleys, 0.18 eV higher), at the zone-boundary point k = (0, 0.5, 0) (one valley, 0.20 eV higher), at the zone-boundary point k = (0.5, 0, 0.5) (one valley, 0.22 eV higher) and further off at other points. Here k is in the reciprocal axes of the conventional cell. Valleys with a barrier of under 15 meV between them count as one. Where two bands cross, the interpolation can make the crossing look like a valley.", "The sums count the calculated bands' states within 1.2 eV of the band edges, with BoltzTraP2's limit on the Fermi function's argument (fd._FD_XMAX) set to 60. For the second set, our script finds the mean squared velocity at each energy in bins of 0.005 meV, on up to eight randomly shifted k-meshes.", "BoltzTraP2 interpolated the bands from 877 k-points that symmetry leaves distinct, and misses further points near the edges by about 3 meV. The crystal's lattice planes lie up to 8.5 Å apart, so each k-point near a band edge was put on a line of 16 across the zone, at right angles to those planes. As a check, the sums were repeated with lines of half as many, and with a Fourier series that is smoother from one line to the next, and on a coarser mesh of the interpolated bands, each time with other random shifts. That changes the given tables of Seebeck coefficients and conductivities by 5% or less, with a coefficient's size taken as at least 86 μV/K and at most 500.", "The undoped values hang on the gap, and the coefficient above all on the assumption that electrons and holes have the same relaxation time. At 300, 600 and 900 K the two sets disagree even in its sign, so the bands alone don't settle it.", "The highest power factor is sought among the dopings of 10¹⁷ to 10²¹ per cm³ that give the coefficient the carriers' own sign, and leave the Fermi level within 0.5 eV of the gap. At 300 K its coefficient is under 100 μV/K in size, so the carriers' own conduction of heat would leave a poor thermoelectric.", "The remaining notes are on the crystal's structure and ground state.", "The crystal lies 53 meV per atom above another structure of this formula, a measured one (COD 9008329) in space group P4/nmm.", "In r²SCAN, a gap as narrow as this crystal's is often half the real one, or less."]}, "run_times": {"this_property": ["r²SCAN+SOC single point with band energies, 4 runs (12 atoms, 54 k-points): from 16 s (bands at 35 k-points) to 40 s (bands at 188 k-points) on 16 vCPUs (AMD EPYC), summing to 1.7 min.", "r²SCAN+SOC single point with band energies, 3 runs (12 atoms, 54 k-points, bands at 182 k-points): 86 s to 4.8 min each on 16 vCPUs (Intel Xeon), summing to 8.3 min.", "BoltzTraP2, band interpolation and Boltzmann transport, 4 runs (12 atoms, 11 bands): from 16 s to 39 s (both of those: 877 irreducible k-points) on 4 vCPUs (AMD EPYC), summing to 1.8 min.", "BoltzTraP2, band interpolation and search for valleys (12 atoms, 11 bands, 337 irreducible k-points): 6 s on 4 vCPUs (Intel Xeon).", "Together these used 2.8 vCPU-hours."]}}